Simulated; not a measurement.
{"formula": "Sr2InSbO6", "space_group": "C2/m", "property": "elastic stiffness", "method": {"name": "r²SCAN, from the stresses under strains of about 1% with the atoms relaxed, at 0 K", "program": "dft", "known_error": "In our tests of r²SCAN on semiconductors and insulators without moments, the bulk modulus was typically 6% from the measured one (167 crystals), and the shear modulus 4%, mostly too high (57)."}, "notes": ["The constants are the independent ones, in Voigt's notation, with x along a and y in the plane of a and b.", "The first three moduli are a polycrystal's, as Hill's means of Reuss's and Voigt's bounds, and they give the sound speeds and the Debye temperature. The hydrostatic bulk modulus is a single crystal's, in the limit of zero pressure. The minimum conductivity is Cahill's estimate of what vibrations alone would carry in the same solid fully disordered, at high temperature, and isn't the crystal's.", "An elastically stable crystal can still have unstable vibrations.", "The values leave out spin–orbit coupling.", "The remaining notes are on the crystal's structure and ground state.", "The gap in r²SCAN is typically 20 to 30% too narrow, by our tests."], "structure": {"cell": {"a": 9.905, "b": 5.73, "c": 5.787, "beta": 125.36}, "sites": [["Sr", "4i", 0.249, 0, 0.741], ["In", "2a", 0, 0, 0], ["Sb", "2d", 0, 0.5, 0.5], ["O", "4i", 0.2608, 0, 0.1845], ["O", "8j", 0.0422, 0.258, 0.3039]], "relaxed_in": "r²SCAN", "starting_structure": "a calculated one from the Alexandria database"}, "values": {"bulk_modulus_GPa": 154, "shear_modulus_GPa": 63.4, "young_modulus_GPa": 167, "poisson_ratio": 0.32, "elastically_stable": true, "elastic_constants_GPa": {"C11": 265, "C12": 84.6, "C13": 113, "C22": 261, "C23": 101, "C33": 265, "C44": 45.7, "C55": 80.1, "C66": 42.8, "C15": -4.1, "C25": -5.6, "C35": -13.1, "C46": -3.3}, "density_g_per_cm3": 6.3, "hydrostatic_bulk_modulus_GPa": 153, "bulk_modulus_bounds_GPa": [153, 154], "shear_modulus_bounds_GPa": [60.4, 66.5], "universal_anisotropy_index": 0.51, "bulk_over_shear_modulus": 2.42, "young_moduli_along_x_y_z_GPa": [209, 214, 197], "linear_compressibilities_along_x_y_z_per_TPa": [2.19, 2.37, 1.97], "longitudinal_sound_speed_km_per_s": 6.15, "transverse_sound_speed_km_per_s": 3.17, "mean_sound_speed_km_per_s": 3.55, "debye_temperature_K": 446, "minimum_lattice_thermal_conductivity_W_per_m_K": 1.2}, "measured": ["Measured on Sr2InSbO6 (cubic, Fm-3m): density 6.34 g/cm³."], "ground_state": {"method": "r²SCAN", "program": "dft", "energy_above_hull_meV_per_atom": 0, "magnetic_order": "none"}, "run_times": {"this_property": ["r²SCAN relaxation in a fixed cell for the elastic constants, 9 runs (10 atoms, 5×5×5 k-mesh): from 5 s (3 steps) to 12 s (5 steps) on 16 vCPUs (AMD EPYC), summing to 82 s."]}}